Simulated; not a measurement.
{"material": "amorphous SiO₂/largely crystalline HfO₂ with an oxide layer of 50% Tb and 50% Zr", "family": "dipole layers between amorphous silica and largely crystalline hafnia", "design": {"dopant": "Zr", "codopant": "Tb", "share": 50}, "added_cations_1e14_per_cm2": {"Tb": 3.63, "Zr": 3.63}, "method": "Learned potentials made this structure. NEP89 quenched the two films, and PET-MAD relaxed them, and then, with every mass set to 25 u, melted the middle of the stack at 5000 K, held it at 3200 K for 4.5 ps, cooled it to 1400 K in 9 ps and then to 100 K, and relaxed it. r²SCAN in our DFT code at 500 eV (PAW, Γ point, dipole correction) then relaxed it for up to 12 steps, towards 0.12 eV/Å. Atoms tagged 0 stayed where the potentials put them, and those tagged 2 moved as one body. The undoped stacks' and crystalline oxides' values were calculated beforehand in our DFT code, with the same PAW files. A threshold shift is the vacuum step of a blank, which is the same stack with a layer of HfO₂, less this stack's. The learned potential is poor for open 4f shells, so it melted Y in place of Tb, and only the DFT relaxation tells the two apart. There Tb is trivalent, with its 4f electrons held in the core, so their levels are left out of the gap.", "check_against_measurements": "This method missed its check: for six elements, differences between mean shifts were 0.32 V off, where 0.25 was allowed and predicting no change gives 0.44. That supports a large change's direction, and not its size. The other quantities are unchecked. No measured shift was compared for Tb. No measured shift was compared for Zr.", "limits": "There is no silicon channel, gate metal or fixed charge, and the layer was put at the interface by hand. The potentials have no explicit long-range electrostatics. PET-MAD's energies favour large dipoles more than r²SCAN's do, so it probably exaggerates differences between layers. The slab's free faces can set its gap. The melt's height is fixed by an assumed volume for each oxide, which the added thickness mostly repeats.", "note": "This is one small glass. Its step scatters from glass to glass by 0.6 to 1.2 V, depending on the layer, so only the mean of many is a prediction. A state's shares are as our DFT code divides it among the atoms, and another division would give other shares.", "caution": "Some of these results are doubtful; see the notes after them.", "zero_of_the_shifts": "The blank only adds HfO₂ to HfO₂, which should shift nothing, yet its vacuum step lies 0.26 ± 0.05 V from that of the stack with no layer, for an unknown cause. So the zero of these shifts is unsure by about that much, and those from the blank were mostly more negative than the measured ones.", "threshold_shift_of_all_cells_V": {"mean": -0.348, "standard_error": 0.06, "cells": 125, "mean_from_the_stack_with_no_layer": -0.085}, "r2SCAN": {"vacuum_step_hafnia_less_silica_eV": -0.642, "slab_gap_eV": 4.057, "highest_filled_state_shares": {"Si": 0.0, "O": 0.95, "Hf": 0.04, "Tb": 0.0, "Zr": 0.0}, "lowest_empty_state_shares": {"Si": 0.02, "O": 0.35, "Hf": 0.02, "Tb": 0.03, "Zr": 0.58}, "threshold_shift_V": -1.199, "largest_force_left_eV_per_angstrom": 0.094, "dopants": {"Tb": {"effective_coordination_number": 4.72, "oxygen_bond_angstrom": 2.234, "share_of_its_oxygens_on_Si": 0.38, "share_of_its_oxygens_on_Hf": 0.44}, "Zr": {"effective_coordination_number": 4.96, "oxygen_bond_angstrom": 2.042, "share_of_its_oxygens_on_Si": 0.33, "share_of_its_oxygens_on_Hf": 0.56}}, "Si_O_Si_bridges": 44, "oxygens_on_one_Si": 8, "O_O_bonds": 0}, "structure_from_the_learned_potentials": {"cell_angstrom": [10.5, 10.5, 29.0], "elements": "Si O O O O Si Si O O O Si O Si O O Si Si O Si Si O O O O O O O Si O O Si O O O O O O O Si O Si Si O O Si O Si O O O O Si O O O O Si O O O Si O O Si O O Si O O Si Si Si O O O O Hf O O Hf Hf O O O O O Hf O O O O O Hf O O O Hf O O O O O O Hf O O Hf Hf Hf O O O O O Hf O O Hf Hf Hf O O Hf O O Hf O O O O Hf Hf O O Hf O Hf O Hf Hf O Hf Hf O O O O Tb Tb O Zr O O Zr O O Zr O O Zr O O O O Tb Tb", "tags": "1111101001001000110101010100110100111100100110101001001000011110010110111121112112111211121211222122111121221212211111122222212121221122221222221111111111111111111111", "positions_angstrom": [[7.171, 4.781, 11.469], [1.666, 8.175, 13.993], [9.655, 7.462, 12.938], [9.939, 1.743, 12.943], [7.708, 9.108, 12.553], [1.683, 9.349, 5.781], [9.18, 6.869, 9.436], [3.358, 4.165, 8.377], [4.925, 0.256, 5.538], [8.537, 8.006, 10.375], [9.61, 0.079, 5.965], [5.833, 0.377, 8.005], [2.982, 1.846, 11.355], [0.012, 7.313, 8.657], [5.95, 8.423, 5.209], [5.747, 9.278, 8.275], [8.482, 2.369, 9.906], [10.096, 2.473, 10.326], [7.364, 8.308, 6.053], [4.88, 0.857, 13.251], [2.105, 6.207, 7.624], [9.656, 5.808, 10.542], [8.967, 1.576, 5.787], [7.892, 3.824, 10.401], [4.511, 8.769, 7.33], [5.63, 9.001, 9.839], [7.072, 8.589, 7.636], [4.584, 9.181, 5.736], [6.964, 4.097, 12.918], [3.15, 8.864, 10.558], [1.116, 0.447, 8.086], [3.701, 2.538, 17.183], [8.209, 4.13, 6.477], [3.106, 8.949, 5.058], [1.372, 6.46, 12.04], [4.257, 0.588, 14.673], [7.934, 1.201, 10.858], [4.853, 10.113, 12.175], [8.014, 2.541, 6.709], [8.266, 6.064, 8.378], [8.345, 7.743, 12.002], [0.682, 6.831, 7.253], [0.907, 7.991, 6.174], [2.305, 0.451, 11.749], [4.668, 8.923, 11.132], [1.533, 2.036, 8.071], [0.123, 2.706, 11.846], [8.243, 2.182, 8.281], [1.493, 4.954, 9.945], [2.145, 10.183, 7.093], [6.48, 2.259, 6.302], [1.824, 9.718, 10.851], [10.131, 0.107, 7.523], [10.202, 5.732, 6.597], [6.402, 1.314, 13.348], [7.892, 6.78, 5.884], [8.597, 5.654, 6.828], [3.987, 2.076, 7.111], [8.492, 9.428, 5.646], [7.49, 6.331, 12.082], [0.546, 5.376, 11.19], [3.664, 6.33, 9.883], [4.113, 2.136, 12.473], [5.31, 1.259, 6.742], [0.48, 10.253, 5.087], [3.447, 2.0, 9.821], [3.064, 2.584, 8.309], [1.167, 10.313, 9.534], [4.964, 7.484, 11.838], [2.675, 5.5, 8.944], [4.495, 6.041, 11.229], [0.735, 7.783, 12.779], [0.604, 10.436, 16.342], [1.549, 5.319, 18.201], [1.928, 9.236, 22.128], [0.154, 5.445, 20.416], [8.891, 0.996, 19.784], [4.663, 4.108, 14.912], [8.927, 9.236, 22.127], [7.252, 0.38, 16.572], [0.124, 9.127, 17.842], [3.679, 8.91, 23.941], [3.533, 5.088, 20.249], [3.945, 5.336, 12.603], [9.698, 3.612, 16.514], [1.924, 1.264, 21.927], [1.835, 6.542, 19.826], [9.273, 5.431, 18.259], [4.241, 5.063, 17.801], [5.428, 3.985, 22.127], [8.955, 6.444, 15.81], [8.928, 3.988, 22.13], [4.32, 9.088, 18.448], [1.75, 2.176, 14.947], [3.677, 1.218, 23.881], [0.177, 6.47, 23.892], [3.679, 10.349, 22.41], [1.631, 5.327, 15.269], [7.178, 6.468, 23.886], [1.929, 3.988, 22.125], [0.15, 0.115, 20.216], [8.778, 8.047, 18.24], [5.527, 0.308, 18.026], [5.388, 1.45, 19.77], [0.18, 3.658, 23.94], [6.717, 5.229, 17.486], [5.427, 7.764, 23.517], [0.177, 10.351, 22.411], [5.324, 6.0, 19.319], [7.176, 3.659, 23.942], [8.824, 2.86, 19.48], [0.177, 8.912, 23.94], [8.925, 1.265, 21.93], [0.839, 7.566, 16.858], [8.151, 3.786, 17.908], [6.062, 3.093, 18.881], [5.734, 5.119, 10.759], [9.102, 6.657, 19.789], [0.026, 5.539, 16.579], [8.927, 7.765, 23.518], [8.929, 6.516, 21.933], [3.679, 6.468, 23.889], [5.427, 2.513, 23.516], [5.425, 1.264, 21.93], [0.177, 1.218, 23.883], [2.045, 0.89, 19.79], [7.176, 8.91, 23.941], [0.409, 7.917, 19.609], [5.425, 6.512, 21.933], [3.611, 7.479, 19.436], [8.928, 2.513, 23.516], [1.927, 7.766, 23.521], [1.366, 2.256, 18.565], [3.552, 2.349, 19.982], [0.178, 5.103, 22.418], [5.429, 9.235, 22.125], [3.679, 5.102, 22.416], [7.178, 1.217, 23.888], [7.37, 7.212, 16.735], [7.178, 5.1, 22.415], [1.926, 6.516, 21.936], [1.928, 2.513, 23.513], [7.179, 10.351, 22.414], [3.678, 3.659, 23.941], [8.824, 0.363, 17.825], [3.909, 10.36, 20.202], [10.498, 4.278, 12.282], [2.762, 0.633, 16.236], [2.618, 7.34, 15.655], [7.007, 9.04, 16.139], [5.716, 5.392, 13.816], [3.689, 8.951, 16.6], [7.212, 5.707, 20.176], [5.328, 3.634, 16.825], [5.867, 7.677, 18.342], [7.061, 2.539, 16.544], [2.786, 3.728, 18.652], [6.02, 6.637, 15.203], [7.106, 0.305, 20.297], [8.08, 0.552, 12.811], [0.682, 8.949, 11.643], [2.144, 9.938, 18.394], [1.79, 2.847, 11.833], [8.407, 0.611, 14.899], [10.21, 1.721, 15.445], [2.601, 3.838, 13.995]]}, "structure_after_r2SCAN": {"cell_angstrom": [10.5, 10.5, 29.0], "elements": "Si O O O O Si Si O O O Si O Si O O Si Si O Si Si O O O O O O O Si O O Si O O O O O O O Si O Si Si O O Si O Si O O O O Si O O O O Si O O O Si O O Si O O Si O O Si Si Si O O O O Hf O O Hf Hf O O O O O Hf O O O O O Hf O O O Hf O O O O O O Hf O O Hf Hf Hf O O O O O Hf O O Hf Hf Hf O O Hf O O Hf O O O O Hf Hf O O Hf O Hf O Hf Hf O Hf Hf O O O O Tb Tb O Zr O O Zr O O Zr O O Zr O O O O Tb Tb", "tags": "1111101001001000110101010100110100111100100110101001001000011110010110111121112112111211121211222122111121221212211111122222212121221122221222221111111111111111111111", "positions_angstrom": [[7.205, 4.742, 11.437], [1.604, 8.209, 13.936], [9.598, 7.502, 12.91], [9.954, 1.649, 12.893], [7.584, 9.064, 12.48], [1.683, 9.349, 5.781], [9.183, 6.863, 9.434], [3.358, 4.165, 8.377], [4.925, 0.256, 5.538], [8.525, 8.002, 10.346], [9.61, 0.079, 5.965], [5.833, 0.377, 8.005], [2.973, 1.774, 11.335], [0.012, 7.313, 8.657], [5.95, 8.423, 5.209], [5.747, 9.278, 8.275], [8.485, 2.354, 9.888], [10.097, 2.433, 10.294], [7.364, 8.308, 6.053], [4.925, 0.803, 13.211], [2.105, 6.207, 7.624], [9.655, 5.797, 10.535], [8.967, 1.576, 5.787], [7.899, 3.824, 10.323], [4.511, 8.769, 7.33], [5.648, 8.962, 9.825], [7.072, 8.589, 7.636], [4.584, 9.181, 5.736], [7.104, 4.02, 12.872], [3.158, 8.842, 10.491], [1.116, 0.447, 8.086], [3.83, 2.259, 17.049], [8.209, 4.13, 6.477], [3.106, 8.949, 5.058], [1.324, 6.414, 12.063], [4.354, 0.466, 14.635], [7.923, 1.177, 10.808], [4.855, 10.095, 12.11], [8.014, 2.541, 6.709], [8.266, 6.064, 8.378], [8.29, 7.728, 11.962], [0.682, 6.831, 7.253], [0.907, 7.991, 6.174], [2.3, 0.383, 11.751], [4.668, 8.885, 11.099], [1.533, 2.036, 8.071], [0.116, 2.645, 11.818], [8.243, 2.182, 8.281], [1.489, 4.943, 9.936], [2.145, 10.183, 7.093], [6.48, 2.259, 6.302], [1.827, 9.673, 10.817], [10.131, 0.107, 7.523], [10.202, 5.732, 6.597], [6.43, 1.318, 13.27], [7.892, 6.78, 5.884], [8.597, 5.654, 6.828], [3.987, 2.076, 7.111], [8.492, 9.428, 5.646], [7.483, 6.298, 12.02], [0.531, 5.328, 11.186], [3.671, 6.292, 9.904], [4.1, 2.071, 12.461], [5.31, 1.259, 6.742], [0.48, 10.253, 5.087], [3.45, 1.963, 9.808], [3.064, 2.584, 8.309], [1.168, 10.321, 9.529], [4.937, 7.463, 11.828], [2.675, 5.5, 8.944], [4.487, 6.001, 11.264], [0.683, 7.764, 12.734], [0.665, 10.142, 16.27], [1.652, 4.994, 18.056], [2.004, 8.908, 21.985], [0.235, 5.123, 20.27], [8.977, 0.696, 19.654], [4.764, 3.843, 14.827], [9.002, 8.908, 21.983], [7.305, 0.063, 16.476], [0.194, 8.833, 17.752], [3.754, 8.582, 23.797], [3.586, 4.772, 20.13], [3.94, 5.304, 12.643], [9.792, 3.368, 16.41], [2.0, 0.935, 21.783], [1.912, 6.212, 19.686], [9.342, 5.185, 18.12], [4.394, 4.705, 17.755], [5.503, 3.656, 21.983], [9.038, 6.187, 15.664], [9.004, 3.66, 21.986], [4.397, 8.765, 18.311], [1.789, 1.912, 14.885], [3.753, 0.889, 23.737], [0.252, 6.141, 23.748], [3.755, 10.021, 22.267], [1.694, 5.122, 15.14], [7.253, 6.14, 23.743], [2.004, 3.66, 21.982], [0.228, -0.206, 20.05], [8.846, 7.77, 18.141], [5.599, -0.007, 17.885], [5.48, 1.129, 19.64], [0.256, 3.33, 23.796], [6.837, 4.893, 17.273], [5.503, 7.436, 23.373], [0.252, 10.023, 22.268], [5.378, 5.717, 19.251], [7.252, 3.33, 23.798], [9.038, 2.55, 19.348], [0.252, 8.584, 23.796], [9.001, 0.936, 21.786], [0.934, 7.29, 16.753], [8.268, 3.498, 17.826], [6.247, 2.736, 18.771], [5.716, 5.052, 10.81], [9.198, 6.365, 19.675], [0.101, 5.284, 16.454], [9.002, 7.436, 23.374], [9.004, 6.187, 21.789], [3.754, 6.14, 23.745], [5.502, 2.184, 23.373], [5.501, 0.935, 21.787], [0.253, 0.89, 23.74], [2.136, 0.562, 19.649], [7.251, 8.581, 23.798], [0.491, 7.592, 19.491], [5.501, 6.183, 21.79], [3.692, 7.166, 19.319], [9.003, 2.185, 23.372], [2.002, 7.437, 23.377], [1.522, 1.867, 18.324], [3.642, 2.032, 19.842], [0.254, 4.775, 22.274], [5.504, 8.906, 21.981], [3.754, 4.774, 22.272], [7.254, 0.889, 23.744], [7.466, 6.912, 16.646], [7.254, 4.772, 22.271], [2.002, 6.187, 21.792], [2.003, 2.185, 23.369], [7.254, 10.023, 22.27], [3.753, 3.331, 23.797], [8.885, 0.052, 17.698], [3.999, 10.037, 20.061], [10.468, 4.211, 12.241], [2.815, 0.388, 16.195], [2.657, 7.153, 15.422], [7.121, 8.73, 16.012], [5.753, 5.198, 13.79], [3.768, 8.683, 16.466], [7.293, 5.37, 20.019], [5.483, 3.319, 16.701], [5.946, 7.356, 18.23], [7.2, 2.226, 16.44], [2.892, 3.411, 18.509], [5.996, 6.431, 15.176], [7.188, -0.009, 20.154], [8.082, 0.482, 12.751], [0.668, 8.876, 11.546], [2.234, 9.587, 18.288], [1.786, 2.782, 11.808], [8.438, 0.347, 14.778], [10.249, 1.441, 15.412], [2.688, 3.578, 13.98]]}, "notes_on_the_results": {"known_limit": "Where our DFT code holds a lanthanide's 4f shell in the core, it uses pslibrary's PAW files with an added f projector. That projector was set by agreement with VASP, so a repeat in VASP isn't wholly independent. "}, "run_times": ["melt and quench of 2 cells with the learned potential PET-MAD, 64 runs (166 atoms): 2,493 to 5,575 s each on 4 vCPUs (AMD EPYC, Intel Xeon).", "r²SCAN relaxation in our DFT code, 127 runs (166 atoms): 112 to 939 s each on 16 vCPUs (AMD EPYC, Intel Xeon).", "HSE06 single point in our DFT code, 4 runs (166 atoms): 434 to 899 s each on 16 vCPUs (AMD EPYC, Intel Xeon)."]}